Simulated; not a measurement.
{"formula": "Fr2NbBr5Cl", "space_group": "I4mm", "property": "electric field gradients and quadrupole couplings", "method": {"name": "r²SCAN+rVV10", "program": "dft", "known_error": "In our tests on 74 crystals, none a known magnet or with a U, 83 quadrupole couplings lay typically 10% from the measured ones, but small ones can be far off, and in four salts with nearly degenerate d orbitals Fe's Mössbauer splittings were mostly 1.6 to 3 times too large."}, "notes": ["The gradients are for atoms at rest. Vzz is the tensor's principal value of largest size. A coupling is the size of eQVzz/h, for the isotope's tabulated quadrupole moment Q (Stone, IAEA, INDC(NDS)-0833, 2021). A site's number counts its element's sites in the structure's order.", "We haven't compared a gradient at Fr with measurement, so the known error doesn't cover it.", "The gradients are those of the magnetic state, whose order, uneven filling of the orbitals or slight distortion can give a site a gradient or an asymmetry that the structure's symmetry forbids. Where it makes a site's atoms differ, the largest is given. An NQR line leaves out the hyperfine field of that order, which would split it.", "The values leave out spin–orbit coupling.", "The remaining notes are on the crystal's structure and ground state.", "Nearly all the compounds of Fr from which the hull is built are copies of like elements' compounds, so a missing competing phase is likelier than usual.", "Without a U, the gap in r²SCAN+rVV10 of a compound with moments on an open d shell can be several times too narrow.", "r²SCAN+rVV10 can choose the wrong magnetic order, or give one to a crystal that really has none."], "values": {"sites": {"Fr": {"Vzz_1e21_V_per_m2": -4.99, "asymmetry": 0.62}, "Nb": {"Vzz_1e21_V_per_m2": 10.4, "asymmetry": 0.0, "isotope": "93Nb", "quadrupole_coupling_size_MHz": 80.5, "highest_NQR_line_MHz": 13.4}, "Br1": {"Vzz_1e21_V_per_m2": 14.2, "asymmetry": 0.0, "isotope": "79Br", "quadrupole_coupling_size_MHz": 106, "highest_NQR_line_MHz": 53.0}, "Br2": {"Vzz_1e21_V_per_m2": 18.1, "asymmetry": 0.49, "isotope": "79Br", "quadrupole_coupling_size_MHz": 135, "highest_NQR_line_MHz": 70.3}, "Cl": {"Vzz_1e21_V_per_m2": 5.89, "asymmetry": 0.0, "Vzz_axis": "along c (towards a neighbouring Nb)", "isotope": "35Cl", "quadrupole_coupling_size_MHz": 11.6, "highest_NQR_line_MHz": 5.82}}}, "structure": {"cell": {"a": 7.738, "c": 10.433}, "sites": [["Fr", "4b", 0, 0.5, 0], ["Nb", "2a", 0, 0, 0.2483], ["Br", "2a", 0, 0, 0.4934], ["Br", "8c", 0.2383, 0.2383, 0.25], ["Cl", "2a", 0, 0, 0.02]], "relaxed_in": "r²SCAN+rVV10", "starting_structure": "a guess, made by putting other elements into another crystal's structure, with its cell estimated from like compounds, by learned potentials and a fit to DFT's volumes"}, "ground_state": {"method": "r²SCAN+rVV10", "program": "dft", "energy_above_hull_meV_per_atom": 1, "magnetic_order": "antiferromagnetic"}, "notes_on_the_results": {"notes": ["By Löwdin's projections, Cl's p orbital along the axis of Vzz holds 1.73 electrons, and the two across it 1.85 each on average. These counts move charge from anions to cations, so they compare only between sites with like neighbours, and to about 0.03 electron. In our tests an imbalance of under 0.2 electron followed the gradient poorly."]}, "run_times": {"this_property": ["r²SCAN+rVV10 single point with electric field gradients (18 atoms, 64 k-points, spin-polarised): 45 s on 16 vCPUs (Intel Xeon).", "r²SCAN+rVV10 single point (18 atoms, 64 k-points, spin-polarised): 73 s on 16 vCPUs (Intel Xeon).", "Together these used 31 vCPU-minutes."]}}